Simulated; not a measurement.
{"formula": "Ag3AuIn3O8", "space_group": "P-1", "property": "Mössbauer parameters", "of": {"nucleus": "197Au"}, "method": {"name": "r²SCAN", "program": "dft", "known_error": "Those of linear gold(I) were 11 to 38% too small, and those of square-planar gold(III) up to 1.9 mm/s off, most of all where the measured one is near zero. These runs use the DFT code's usual PAW data, as the ground state did."}, "notes": ["The hyperfine field rests on the calculated magnetic order, leaves out its orbital and dipolar parts, which can be as large, and isn't given as a value. It has hardly been tested at this nucleus, and may be several times off.", "Spin–orbit coupling is left out, which can move the gradients at and beside Au and In. In our tests it moved some heavy elements' by next to nothing, and Bi's in Bi₂Se₃ by over half.", "The gradients are those of the magnetic state, whose order, uneven filling of the orbitals or slight distortion can give a site a gradient or an asymmetry that the structure's symmetry forbids.", "The remaining notes are on the crystal's structure and ground state.", "The gap of an oxide of Zn, Cd, In or tetravalent Sn in r²SCAN is often half the real one.", "r²SCAN can choose the wrong magnetic order, or give one to a crystal that really has none."], "values": {"sites": {"Au": {"isomer_shift_mm_per_s": null, "quadrupole_splitting_mm_per_s": 0.67, "Vzz_1e21_V_per_m2": 5.99, "asymmetry": 0.58, "Vzz_axis": "at 79° to its shortest bond (to O)", "contact_hyperfine_field_T": null}}}, "structure": {"cell": {"a": 6.477, "b": 6.549, "c": 7.147, "alpha": 64.81, "beta": 67.85, "gamma": 60.78}, "sites": [["Ag", "1a", 0, 0, 0], ["Ag", "1c", 0, 0.5, 0], ["Ag", "1d", 0.5, 0, 0], ["Au", "1g", 0, 0.5, 0.5], ["In", "1b", 0, 0, 0.5], ["In", "1f", 0.5, 0, 0.5], ["In", "1h", 0.5, 0.5, 0.5], ["O", "2i", 0.1099, 0.6033, 0.6677], ["O", "2i", 0.1308, 0.0818, 0.681], ["O", "2i", 0.3518, 0.3939, 0.3475], ["O", "2i", 0.3733, 0.89, 0.3285]], "relaxed_in": "r²SCAN", "starting_structure": "a calculated one from the Alexandria database"}, "ground_state": {"method": "r²SCAN", "program": "dft", "energy_above_hull_meV_per_atom": 113, "magnetic_order": "antiferromagnetic"}, "notes_on_the_results": {"notes": ["The parameters are for atoms at rest. Velocities are for the γ ray of 77.3 keV. The splitting has the sign of eQVzz, for the ground level's tabulated quadrupole moment Q of +547 mb (Stone, IAEA, INDC(NDS)-0833, 2021).", "At Au the isomer shift comes out as −0.16 mm/s.", "At Au the calculation gives a contact hyperfine field of size 13.5 T.", "By Löwdin's projections in the DFT code, Au's d orbitals hold 8.84 electrons, and dxy + dx²−y² − (dxz + dyz)/2 − dz² is +0.15, with z along the axis of Vzz. These counts move charge from anions to cations, so they compare only between sites with like neighbours, and to about 0.03 electron. A positive imbalance makes Vzz more positive, but uneven p orbitals, which aren't counted, often outweigh it.", "The isomer shift is against a source in Pt, from the density at the nucleus by a straight line that is fitted to the measured shifts of 12 sites. It misses those by nearly a fifth of their range, so the shift isn't given as a value.", "The remaining notes are on the crystal's structure and ground state.", "The crystal's relaxation began in space group C2/m with 15 atoms in the primitive cell, and didn't keep that symmetry."]}, "run_times": {"this_property": ["r²SCAN single point with electric field gradients (30 atoms, 200 k-points, spin-polarised): 3.1 min on 16 vCPUs (Intel Xeon).", "r²SCAN single point (30 atoms, 200 k-points, spin-polarised): 3.4 min on 16 vCPUs (AMD EPYC).", "Together these used 1.7 vCPU-hours."]}}